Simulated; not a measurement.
{"formula": "MnTeO3", "space_group": "Pnma", "property": "magnetocrystalline anisotropy and orbital moments", "method": {"name": "r²SCAN with spin–orbit coupling, in the projected form, by second variation, without the spins' canting", "program": "dft", "known_error": "On insulators with first-row d³ or high-spin d⁵ ions in our tests, it missed the measured anisotropy by up to 0.35 meV per magnetic atom. On eight of those in the DFT code, second variation missed by up to 0.13 meV, which was half of that crystal's measured value, and gave the wrong sign for one with a tiny anisotropy. r²SCAN has no unique form for spins that can tilt. On 60 random magnets with small cells, in the DFT code but with older PAW data and coarser k-meshes, the spin–orbit part in its multicollinear form, which we trust less, differed from the projected form's by a median of 21%, and had the other sign for 6."}, "notes": ["Spin–orbit coupling is added to the collinear state by second variation. In r²SCAN the spin moments within atomic spheres are Mn ±4.22 μB. This calculation leaves out the U, so its moments and gap differ from the ground state's. Without spin–orbit coupling, and on a rough k-mesh, the gap is about 2.7 eV.", "The anisotropy is for 0 K, and includes the dipolar energy.", "The remaining notes are on the crystal's structure and ground state.", "In our tests on oxides of divalent Mn or Ni, the gap in r²SCAN with a U was mostly too narrow, by up to 1.8 eV.", "r²SCAN+U can choose the wrong magnetic order, or give one to a crystal that really has none."], "caution": "The crystal's structure or ground state is in some doubt; see the notes after the results.", "structure": {"cell": {"a": 6.166, "b": 7.805, "c": 5.461}, "sites": [["Mn", "4a", 0, 0, 0], ["Te", "4c", 0.0051, 0.25, 0.4862], ["O", "4c", 0.4387, 0.25, 0.6748], ["O", "8d", 0.1793, 0.5711, 0.634]], "relaxed_in": "r²SCAN+U (U = 1.7 eV on Mn)", "starting_structure": "a calculated one from the Materials Cloud three-dimensional crystals database, as copied in the data set Massive Atomic Diversity"}, "values": {"anisotropy_constant_MJ_per_m3": 0.15, "anisotropy_energy_meV_per_magnetic_atom": 0.063, "easy_axis": "c", "hard_axis": "a", "direction_is_clear_of_the_known_error": false}, "ground_state": {"method": "r²SCAN+U", "program": "dft", "energy_above_hull_meV_per_atom": 38, "magnetic_order": "antiferromagnetic"}, "notes_on_the_results": {"notes": ["In the calculated order, spins are opposed in all of the Mn–Mn pairs at 3.90 Å and in all at 4.12 Å. The real crystal's pattern can be another.", "The easiest direction comes out as c. Spins along b cost 0.063 meV per magnetic atom more, and along a, the hardest, 0.084. The barrier between the first two is K = 0.153 MJ/m³, to within about 0.001 from the k-points and their smearing. In our tests on insulators semilocal functionals have missed by as much as this K, so which direction is easiest is in some doubt.", "In meV per magnetic atom, the energy along b less that along c is made of +0.048 from spin–orbit coupling in second variation and +0.015 from the dipolar fields between the atoms (without a sample's shape). Half the change in each element's spin–orbit energy is Mn +0.013, Te +0.036, O +0.001. That splits what two elements cause together equally between them, and would add up to the first part if second order were exact.", "Orbital moments projected on orthogonalised (Löwdin) atomic orbitals are all under 0.002 μB.", "The dipolar part is summed over the spin density of the run without spin–orbit coupling. It leaves out each atom's field on itself, taking an atom to be all the points that lie nearest to it. With touching spheres as the atoms, it would be +0.016 meV per magnetic atom, in place of +0.015.", "In its projected form, r²SCAN sees the spin density only along the direction that is being tested, so a tilt of the spins away from that direction has no exchange field. Symmetry lets the spins cant when they lie along some of these directions. The projected form leaves out the energy of that canting, which can exceed the whole anisotropy, and reverse its sign. Second variation in the multicollinear form, which includes canting but can also give an ion a false anisotropy, above all one of spin ½, would make the whole energy along b less that along c +0.058 meV per magnetic atom, in place of +0.063.", "The finest k-mesh has 432 points, with a smearing of 0.05 eV. The directions are compared by their free energies at that smearing. The PAW data and the cutoff, of 594 eV, are the defaults of the DFT code.", "The remaining notes are on the crystal's structure and ground state.", "Learned potentials relaxed some other structures of this formula and put them higher, and DFT didn't calculate them, so one may still be lower."]}, "run_times": {"this_property": ["r²SCAN single point (20 atoms, 54 k-points, spin-polarised): 60 s on 4 vCPUs (Intel Xeon).", "NumPy and SciPy, dipolar sum over the spin density: 34 s on 4 vCPUs (Intel Xeon).", "r²SCAN single point with force-theorem magnetic anisotropy, continued from the converged state, 2 runs (20 atoms, 54 k-points, 432-point k-mesh for the non-self-consistent bands, spin-polarised): 9.8 to 12 min each on 4 vCPUs (Intel Xeon).", "Together these used 92 vCPU-minutes."]}}